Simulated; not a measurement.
{"formula": "MgV6O15", "space_group": "Cm", "property": "relaxed structure and formation energy", "method": {"name": "r²SCAN+U (U = 1 eV on V)", "program": "dft", "known_error": "On oxides and halides with a U in our tests, it missed measured formation enthalpies by 0.03 eV per atom and volumes by 1% on average. Its competing phases and elements may have used one too. Put on one zero, their energies agreed within 0.13 meV per atom in nine of ten, but about one magnetic run in fifty ended in another state."}, "notes": ["The hull is built from a list of measured and predicted phases of these elements, in the same method. Most of those were relaxed by a learned potential and then loosely by DFT, which in a few left the potential's cell as it was.", "The energies of the metals with a U, and of O₂, F₂ and Cl₂, each have a shift that is fitted to measured formation enthalpies.", "The states at the Fermi level are averaged over about 0.1 eV.", "A label such as V1 counts that element's sites, in the structure's order.", "The formation energy is relative to hcp Mg, V's fitted energy and O₂'s fitted energy.", "r²SCAN+U can choose the wrong magnetic order, or give one to a crystal that really has none.", "A U can give moments to a compound with one d electron that really has none, as it does the metal SrVO₃, and VO₂, whose ions really pair."], "caution": "Some of these results are doubtful; see the notes after them.", "structure": {"cell": {"a": 15.398, "b": 3.565, "c": 10.127, "beta": 111.76}, "sites": [["Mg", "2a", 0.0072, 0, -0.0266], ["V", "2a", 0.0982, 0, 0.7084], ["V", "2a", 0.2767, 0, 0.0164], ["V", "2a", 0.326, 0, 0.7146], ["V", "2a", 0.6438, 0, 0.4896], ["V", "2a", 0.6914, 0, 0.1788], ["V", "2a", 0.857, 0, 0.4787], ["O", "2a", 0.0939, 0, 0.869], ["O", "2a", 0.1688, 0, 0.5525], ["O", "2a", 0.2269, 0, 0.173], ["O", "2a", 0.253, 0, 0.8305], ["O", "2a", 0.3499, 0, 0.534], ["O", "2a", 0.3876, 0, 0.0817], ["O", "2a", 0.4308, 0, 0.8463], ["O", "2a", 0.5419, 0, 0.3761], ["O", "2a", 0.5749, 0, 0.0913], ["O", "2a", 0.6204, 0, 0.6739], ["O", "2a", 0.7153, 0, 0.3812], ["O", "2a", 0.7427, 0, 0.028], ["O", "2a", 0.805, 0, 0.6693], ["O", "2a", 0.8654, 0, 0.3277], ["O", "2a", 0.9847, 0, 0.6005]], "relaxed_in": "r²SCAN+U (U = 1 eV on V)", "before_relaxation": {"source": "a calculated one from the Materials Project", "space_group": "Cm", "cell": {"a": 15.297, "b": 3.62, "c": 10.311, "beta": 108.58}, "sites": [["Mg", "2a", 0, 0, 0], ["V", "2a", 0.0948, 0, 0.7143], ["V", "2a", 0.2839, 0, 0.0238], ["V", "2a", 0.3189, 0, 0.7122], ["V", "2a", 0.6477, 0, 0.4948], ["V", "2a", 0.6914, 0, 0.1764], ["V", "2a", 0.8601, 0, 0.4777], ["O", "2a", 0.0797, 0, 0.8679], ["O", "2a", 0.1688, 0, 0.5538], ["O", "2a", 0.2324, 0, 0.1805], ["O", "2a", 0.2485, 0, 0.8214], ["O", "2a", 0.3504, 0, 0.5271], ["O", "2a", 0.3989, 0, 0.0645], ["O", "2a", 0.4235, 0, 0.8284], ["O", "2a", 0.5465, 0, 0.3839], ["O", "2a", 0.5736, 0, 0.094], ["O", "2a", 0.6186, 0, 0.6786], ["O", "2a", 0.7213, 0, 0.3833], ["O", "2a", 0.7413, 0, 0.0258], ["O", "2a", 0.8026, 0, 0.6567], ["O", "2a", 0.8773, 0, 0.3311], ["O", "2a", 0.9833, 0, 0.6005]]}}, "values": {"formation_energy_eV_per_atom": -2.396, "energy_above_hull_meV_per_atom": 51, "band_gap_eV": 0.0, "states_at_fermi_level_per_eV_per_atom": 0.05, "unenhanced_sommerfeld_coefficient_mJ_per_K2_per_mol_of_atoms": 0.11, "density_g_per_cm3": 3.67, "volume_Å3_per_atom": 11.73, "magnetic_order": "ferromagnetic", "kind_of_order_is_decided_in_this_method": false, "net_moment_μB_per_formula_unit": 2.0, "dimensions_of_bonding": 3, "is_polar": true, "nearest_neighbours_Å": {"V–O": 1.56, "Mg–O": 1.99}, "neighbours": {"Mg": "5 O (1 at 1.99, 2 at 2.18 and 2 at 2.26 Å)", "V1": "6 O (4 at 1.65 to 1.87 and 2 at 2.22 to 2.24 Å) [VO₆ octahedron, uneven bonds, angles 72 to 105°]", "V2": "5 O (1 at 1.59 and 4 at 1.78 to 2.00 Å) [distorted VO₅ square pyramid; 1 more O at 2.65 Å]", "V3": "6 O (5 at 1.67 to 2.00 and 1 at 2.37 Å) [VO₆ octahedron, uneven bonds, angles 75 to 106°]", "V4 and V6": "6 O (1 at 1.56 to 1.58, 4 at 1.82 to 2.03 and 1 at 2.35 to 2.47 Å) [VO₆ octahedron, uneven bonds, angles 71 to 109°]", "V5": "5 O at 1.68 to 1.96 Å [VO₅ square pyramid; 1 more O at 2.54 Å]", "O1": "1 V at 1.65 Å and 1 Mg at 1.99 Å", "O2": "4 V (2 at 1.88, 1 at 2.22 and 1 at 2.37 Å, the nearest two 142° apart)", "O3, O5, O10 and O11": "3 V at 1.82 to 2.03 Å", "O4": "3 V (1 at 1.78, 1 at 1.90 and 1 at 2.24 Å, the nearest two 136° apart)", "O6, O8 and O14": "1 V at 1.56 to 1.59 Å", "O7 and O9": "1 V at 1.67 to 1.68 Å and 2 Mg at 2.18 to 2.26 Å", "O12": "3 V (2 at 1.87 and 1 at 1.96 Å)", "O13": "4 V (2 at 1.84, 1 at 2.35 and 1 at 2.47 Å, the nearest two 151° apart)", "O15": "2 V at 1.68 and 1.90 Å (180° apart)"}, "shortest_distances_of_other_pairs_Å": {"V–V": 3.03, "Mg–V": 3.34, "Mg–Mg": 3.56}, "lowest_mixture_of_other_formulas": [{"formula": "V6O13", "space_group": "Cm", "share_of_atoms": 0.432, "formation_energy_eV_per_atom": -2.406, "structure_is_from": "the Materials Project"}, {"formula": "MgV2O6", "space_group": "C2/c", "share_of_atoms": 0.409, "formation_energy_eV_per_atom": -2.549, "structure_is_by_analogy": true}, {"formula": "V2O5", "space_group": "P4/n", "share_of_atoms": 0.159, "formation_energy_eV_per_atom": -2.296, "structure_is_from": "our own calculations"}], "energy_above_that_mixture_meV_per_atom": 51}, "notes_on_the_results": {"notes": ["DFT reaches this structure both by itself and after a learned potential has taken the relaxation's first steps. No distortion of lower symmetry was looked for, except any that an order of spins or orbitals brings, so the crystal may be unstable against one.", "Through its 5 O, Mg shares edges with 2 Mg, and corners with 5 V. Through its 5 to 6 O, each V shares edges with 2 to 5 V, and corners with 0 to 2 Mg and 3 to 4 V (V–O–V 105 to 180°).", "The MgV₂O₆ in the mixture lies 12 meV per atom below a measured form, which is in space group C2/m (COD 1522587).", "The V₂O₅ in the mixture lies 11 meV per atom below a measured form, which is in space group Pmmn (COD 2020756).", "No other structure of this formula was found to lie lower.", "The magnetic order is undecided, since the lowest states are too close to rank with confidence.", "Occupations of the d shells' natural orbitals, out of 1 for each spin, with U = 1 eV on V: V1, majority 0.37 × 2, 0.34, 0.30, 0.29 and minority 0.36, 0.33, 0.28 × 2, 0.25; V2, majority 0.39, 0.34, 0.33, 0.32, 0.29 and minority 0.39, 0.32, 0.31, 0.30, 0.20; V3, majority 0.66, 0.37, 0.32, 0.29, 0.26 and minority 0.34, 0.31, 0.24, 0.23, 0.16; V4, majority 0.40, 0.34, 0.33, 0.31, 0.30 and minority 0.39, 0.32 × 2, 0.30, 0.19. Other sites are left out.", "The electrons with a U may settle in several states, and this is the lowest that a search found in this cell.", "Its Fermi level lies about 0.9 eV above a gap of about 0.9 eV, with 2 electrons between them for every 22 atoms.", "The crystal comes out as a metal with its U, which suits insulators: a U favours moments, and an order of charges or orbitals that would open a gap can be missed."]}, "run_times": {"relaxation_and_ground_state": ["The learned potential PET-OMat, first guess at the structure, which DFT may not use (22 atoms): 13 s on 4 vCPUs (AMD EPYC).", "r²SCAN+U single point, 33 runs: from 11 s (22 atoms, 108 k-points, light settings) to 13 min (44 atoms, 320 k-points, spin-polarised) on 16 vCPUs (AMD EPYC), summing to 42 min.", "r²SCAN+U single point, 2 runs (22 atoms, 24 k-points, spin-polarised, light settings): 19 to 21 s each on 4 vCPUs (AMD EPYC).", "r²SCAN+U search for the lowest filling of the orbitals, 3 runs (22 atoms, spin-polarised, light settings): from 23 s to 1.8 min (both of those: 15 k-points) on 4 vCPUs (AMD EPYC), summing to 3.3 min.", "r²SCAN+U relaxation, 4 runs: from 53 s (22 atoms, 180 k-points, 8 steps) to 5.5 min (44 atoms, 96 k-points, spin-polarised, 9 steps) on 16 vCPUs (AMD EPYC), summing to 9.0 min.", "r²SCAN+U single point with band energies, 2 runs (22 atoms, 640 k-points, spin-polarised): 95 s (bands at 46 k-points) and 3.2 min (bands at 268 k-points) on 16 vCPUs (AMD EPYC).", "Together these used 15 vCPU-hours."]}}